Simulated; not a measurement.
{"formula": "Hf2Cr4Al3C3", "space_group": "C2/c", "property": "magnetic ground state among collinear orders", "method": {"name": "r²SCAN", "program": "dft", "known_error": "On metals of V to Ni other than oxides and halides in our tests, it told rightly whether a magnet has a net moment or is an antiferromagnet in 82 of 96, made strong magnets' net moments 14% too large on average, and gave moments to 13 of 22 that have no magnetic order. Its competing phases and elements may have used any of our builds. Put on one zero, their energies agreed within 0.13 meV per atom in nine of ten, but about one magnetic run in fifty ended in another state."}, "notes": ["The moments are spins alone, and a site's is that within a sphere whose radius is about 0.4 of its atom's shortest bond.", "A label such as Cr1 counts that element's sites, in the structure's order.", "The values with spin–orbit coupling rest on a further run, with no atom moved and the spins started along c. All the others leave it out.", "r²SCAN puts the magnetic metals Cr, Fe and Co too low in energy beside many of their compounds, so one that has been made can seem unstable, most of all where that element is among its competing phases.", "Plain r²SCAN's moments in the antiferromagnetic metals that we tested were about right where the measured ones are large, but 1 to 2 μB too high where those are about 2 μB or less. Plain r²SCAN also gives moments, small or large, to many metals that have no magnetic order."], "caution": "Some of these results are doubtful; see the notes after them.", "values": {"magnetic_order": "antiferromagnetic", "kind_of_order_is_decided_in_this_method": true, "net_moment_μB_per_formula_unit": 0.0, "site_moments_μB": {"Cr1": [1.3, -1.3], "Cr2": [1.28, -1.28], "Al1": [0.04, -0.04], "Al2": [0.04, -0.04]}, "with_spin_orbit": {"sizes_of_spin_moments_μB": {"Cr": 1.29}}, "without_it_on_the_same_k_points": {"sizes_of_spin_moments_μB": {"Cr": 1.29}}, "list_of_orders": [{"order": "the ground state's order (spins opposed in all of the Cr1–Cr1 pairs at 2.60 Å, all of the Cr2–Cr2 pairs at 2.60 Å, all of the Cr1–Cr2 pairs at 2.62 Å and none at 4.47 Å)", "energy_meV_per_magnetic_atom": -39}, {"order": "spins opposed in all of the Cr1–Cr1 pairs at 2.60 Å, all of the Cr2–Cr2 pairs at 2.60 Å, all of the Cr1–Cr2 pairs at 2.62 Å and all at 4.47 Å", "energy_meV_per_magnetic_atom": -21}, {"order": "spins opposed in half of the Cr1–Cr1 pairs at 2.60 Å, half of the Cr2–Cr2 pairs at 2.60 Å, half of the Cr1–Cr2 pairs at 2.62 Å and half at 4.47 Å", "energy_meV_per_magnetic_atom": -14.9}, {"order": "parallel spins (0.9 μB on Cr)", "energy_meV_per_magnetic_atom": 0}]}, "structure": {"cell": {"a": 9.003, "b": 5.204, "c": 13.201, "beta": 103.33}, "sites": [["Hf", "8f", 0.0431, 0.0813, 0.8881], ["Cr", "8f", 0.1087, 0.4108, 0.0764], ["Cr", "8f", 0.2273, 0.4188, 0.4236], ["Al", "4e", 0, 0.4294, 0.25], ["Al", "8f", 0.2429, 0.158, 0.2501], ["C", "4c", 0.25, 0.25, 0], ["C", "8f", 0.0854, 0.256, 0.4998]], "relaxed_in": "r²SCAN", "starting_structure": "a calculated one from the Open Quantum Materials Database"}, "ground_state": {"method": "r²SCAN", "program": "dft", "energy_above_hull_meV_per_atom": 45}, "notes_on_the_results": {"notes": ["By their coarse meshes of k-points, the list's energies can be several meV off.", "Spins are opposed in all of the Cr1–Cr1 pairs at 2.63 Å and in all of the Cr2–Cr2 pairs at 2.64 Å. The spins form (001) layers 2.0 to 4.5 Å apart, two up and two down.", "This is the lowest state found from 59 collinear starts. The list's distances and energies, per Cr, are from rougher runs with fewer k-points, on the structure relaxed from parallel spins. With the two compared states relaxed and with the full k-points, this state lies 47 meV per Cr below parallel spins. The list leaves out further states, from −3.7 up."]}}